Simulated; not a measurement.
{"formula": "Ag(AsF6)F", "space_group": "Pnma", "property": "dielectric response", "method": {"name": "r²SCAN finite displacements for the vibrations and the Born charges, by forces and Berry phases, and HSE06 perturbation theory for the electronic permittivity, at 0 K, in its magnetic order", "program": "dft", "known_error": "In our tests of this method on magnetic insulators in which HSE06 gave a value, most of them with a U, the electronic permittivity was typically 5% from the measured one (12 crystals, whose mean errors reached 10%), and the static one typically 7% (15, many measured at room temperature, whose mean errors reached 21%), but no tested crystal had a moment on a 4d or 5d metal."}, "notes": ["Perturbation theory here doesn't take r²SCAN with spin, so the electronic permittivity is HSE06's, on the same structure.", "The indices and the reflectance, at normal incidence, hold well below the gap and above the vibrations, and the polarisability is by Clausius and Mossotti's relation. A single permittivity is a mean over directions, and the single index and the reflectance follow from the mean electronic permittivity. The principal indices are listed lowest first, and the birefringence is their spread.", "Tensors have x along a and y in the plane of a and b, and a Born tensor is that of the atom at its site's listed position, with a row for each direction of the field. An element's sites are numbered in the structure's order.", "The listed frequencies are harmonic, at Γ and transverse, with each degenerate set given once, and a negative one is imaginary. Stability away from Γ wasn't calculated.", "The remaining notes are on the crystal's structure and ground state.", "r²SCAN can choose the wrong magnetic order, or give one to a crystal that really has none."], "caution": "Some of these results are doubtful; see the notes after them.", "values": {"static_permittivity": 4.74, "electronic_permittivity": 2.46, "ionic_permittivity": 2.28, "refractive_index": 1.57, "principal_refractive_indices": [1.423, 1.447, 1.804], "birefringence": 0.381, "reflectance_below_the_gap": 0.049, "electronic_polarisability_Å3_per_formula_unit": 10.3, "static_permittivity_tensor": [[5.8, 0, 0], [0, 4.01, 0], [0, 0, 4.4]], "electronic_permittivity_tensor": [[3.25, 0, 0], [0, 2.03, 0], [0, 0, 2.09]], "born_charges_e": [{"site": "Ag", "mean": 2.65, "tensor": [[3.88, 0, -0.42], [0, 1.94, 0], [0.17, 0, 2.12]]}, {"site": "As", "mean": 4.12, "tensor": [[3.97, 0, 0.22], [0, 3.98, 0], [0.02, 0, 4.42]]}, {"site": "F1", "mean": -0.95, "tensor": [[-1.28, 0, -0.52], [0, -0.59, 0], [-0.49, 0, -0.98]]}, {"site": "F2", "mean": -0.75, "tensor": [[-0.94, 0, 0.16], [0, -0.58, 0], [0.24, 0, -0.73]]}, {"site": "F3", "mean": -1.3, "tensor": [[-3.04, 0, -0.09], [0, -0.37, 0], [-0.02, 0, -0.49]]}, {"site": "F4", "mean": -1.01, "tensor": [[-0.62, -0.14, 0.12], [-0.24, -1.42, 0.59], [0.15, 0.51, -0.99]]}, {"site": "F5", "mean": -0.87, "tensor": [[-0.68, -0.11, -0.32], [-0.05, -0.76, -0.11], [-0.26, -0.19, -1.18]]}], "infrared_active_frequencies_cm-1": [52, 54, 63, 67, 68, 96, 113, 122, 125, 129, 166, 181, 208, 237, 250, 262, 262, 312, 344, 358, 359, 362, 362, 373, 374, 379, 389, 408, 451, 525, 552, 557, 563, 633, 644, 649, 653, 688, 732, 742], "permittivity_that_each_adds": [0.0, 0.15, 0.05, 0.11, 0.04, 0.02, 0.02, 0.22, 0.11, 0.08, 0.32, 0.14, 0.0, 0.0, 0.0, 0.0, 0.01, 0.03, 0.01, 0.0, 0.01, 0.08, 0.01, 0.1, 0.05, 0.03, 0.07, 0.01, 0.0, 0.29, 0.0, 0.01, 0.0, 0.13, 0.09, 0.02, 0.03, 0.03, 0.01, 0.02], "other_optical_frequencies_cm-1": [-16, 12, 32, 36, 47, 49, 51, 62, 63, 65, 67, 68, 71, 82, 94, 98, 99, 103, 126, 130, 141, 154, 156, 173, 181, 207, 228, 230, 236, 236, 237, 241, 251, 254, 315, 345, 353, 355, 356, 358, 370, 373, 376, 376, 378, 386, 392, 392, 395, 452, 523, 525, 526, 528, 531, 549, 637, 640, 645, 652, 662, 664, 672, 733, 739], "highest_polar_longitudinal_frequency_cm-1": 755}, "structure": {"cell": {"a": 7.645, "b": 7.052, "c": 9.775}, "sites": [["Ag", "4c", 0.1367, 0.25, 0.2425], ["As", "4c", 0.3053, 0.25, 0.5601], ["F", "4c", 0.0134, 0.25, 0.0164], ["F", "4c", 0.1035, 0.25, 0.6334], ["F", "4c", 0.3899, 0.25, 0.1839], ["F", "8d", 0.1215, 0.5747, 0.1718], ["F", "8d", 0.2397, 0.0771, 0.4412]], "relaxed_in": "r²SCAN", "starting_structure": "a measured one from the Crystallography Open Database"}, "ground_state": {"method": "r²SCAN", "program": "dft", "energy_above_hull_meV_per_atom": 0, "magnetic_order": "antiferromagnetic"}, "notes_on_the_results": {"notes": ["Of the 2.28 that the ions add to the mean permittivity, 0.32 comes from the vibration at 166 cm⁻¹ (kinetic energy 66% Ag and 33% F), 0.29 from that at 525 cm⁻¹ (85% F and 15% Ag) and 0.22 from that at 122 cm⁻¹ (56% F, 34% Ag and 11% As).", "The lowest optical vibration's kinetic energy is 96% F, and the highest one's 74% F and 26% As.", "The lowest frequency is too near zero to tell whether the crystal would distort, since for such a vibration a real one under 29 cm⁻¹ can't be told from an imaginary one.", "By site, the lowest vibration's kinetic energy is 31% F2, 24% F4, 22% F5 and 14% F1.", "Where the gap without exact exchange is narrow or closed, as it is here, HSE06's electronic permittivity can be far off.", "Whether it has a gap depends on its magnetic state, since it is a metal in at least one other that was tried.", "The structure's symmetry forbids piezoelectricity.", "For comparison, the crystal was relaxed again and calculated wholly in PBEsol, with a U of 5 eV on Ag. Its volume there is 2.8% larger. Its gap on the k-mesh is then 1.60 eV. That gives a mean electronic permittivity of 2.74 and a static one of 5.08, with the lowest vibration at 14 cm⁻¹. That relaxation, and any run in PBEsol with phonons or Berry phases, count in this record's times, but not in its values.", "The remaining notes are on the crystal's structure and ground state.", "Without a U, the gap in r²SCAN of a compound with moments on an open d shell can be several times too narrow."]}, "run_times": {"this_property": ["r²SCAN finite-difference Γ-point phonons with their ground state (36 atoms, 54 k-points, spin-polarised): 33 min on 16 vCPUs (AMD EPYC).", "r²SCAN single point with Berry-phase polarisation, 33 runs (36 atoms, 120 k-points, spin-polarised): 41 s to 4.0 min each on 16 vCPUs, summing to 54 min.", "HSE06 single point (36 atoms, 3×3×3 k-mesh, spin-polarised): 4.9 min on 16 vCPUs (Intel Xeon).", "HSE06 DFPT permittivity and Born charges with their ground state (36 atoms, 3×3×3 k-mesh, further k-points of its own for the field's response, spin-polarised): 36 min on 32 vCPUs (Intel Xeon).", "PBEsol+U single point, 2 runs (36 atoms, 24 k-points, spin-polarised): 41 to 54 s each on 4 vCPUs (AMD EPYC).", "PBEsol+U search for the lowest filling of the orbitals (36 atoms, 4 k-points, spin-polarised, light settings): 30 s on 4 vCPUs (AMD EPYC).", "PBEsol+U relaxation, 3 runs (36 atoms, spin-polarised): from 32 s (24 k-points, 5 steps) to 50 s (24 k-points, 8 steps) on 16 vCPUs (AMD EPYC), summing to 2.1 min.", "PBEsol+U single point with band energies, 2 runs (36 atoms, 72 k-points, spin-polarised): 38 s (bands at 8 k-points) and 84 s (bands at 43 k-points) on 16 vCPUs (AMD EPYC).", "PBEsol+U DFPT Γ-point phonons, permittivity and Born charges with their ground state (36 atoms, 36 k-points, further k-points of its own for the field's response, spin-polarised): 8.2 min on 16 vCPUs (AMD EPYC).", "Together these used 47 vCPU-hours."]}}